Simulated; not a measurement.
{"formula": "Pt3CuZn4", "space_group": "I4/mmm", "property": "optical response and colour of a metal", "method": {"name": "r²SCAN", "program": "dft", "known_error": "In our tests on 21 metals, its reflectance near 633 nm missed the measured one by 4 percentage points in the median, but by 19 to 28 in copper, TiN and AuAl₂, and in an earlier test by 38 in VN."}, "notes": ["The spectrum is that of independent particles, without local fields or spin–orbit coupling. The free electrons' damping isn't calculated, but taken as 0.1 eV. The transitions between bands are smeared by 0.1 eV, and their lifetimes, which would smooth peaks and dips, are left out.", "A reflectance is a flat surface's at normal incidence, and the colour is that of its mirror reflection in daylight. They and ε are means over polarisations. The film is free-standing and has that mean ε, and the sunlight is AM1.5G. The sphere is far smaller than the wavelength, and a value for a range is a mean over photon energy.", "The lowest plasmon is taken as the first energy at which ε₁ rises through zero with an ε₂ under 2, or under 5 if that zero is sharp. The strongest peak of energy loss can lie far higher. Over 8 eV ε₁ often grazes zero, so the plasmon can be many eV wide, and another zero could have counted. Its energy hasn't been tested against measurement."], "values": {"unscreened_plasma_energy_of_free_electrons_eV": 7.02, "least_unscreened_plasma_energy_over_polarisations_eV": 6.52, "polarisation_of_plasmon_and_onset": "along c", "lowest_plasmon_eV": 15.34, "interband_onset_eV": null, "reflectance_percent": {"450 nm": 52, "550 nm": 57, "633 nm": 64, "650 nm": 66}, "permittivity_at_633_nm": {"ε1": -9.0, "ε2": 12}, "interband_ε2": {"0.5 eV": 51, "0.75 eV": 32, "1 eV": 28, "1.25 eV": 19, "1.5 eV": 15, "2 eV": 11, "3 eV": 8.4, "5 eV": 7.4}, "plasmonic_quality_−ε1/ε2_at_633_nm": 0.78, "colour_CIELAB": {"L*": 81, "a*": 3, "b*": 6, "C*": 7}, "sunlight_absorbed_by_an_opaque_piece_percent": 31, "daylight_through_a_10_nm_film_percent": 35, "width_of_hyperbolic_range_eV": 0.0, "absorption_of_a_small_sphere_in_water_um2_per_um3": {"400 to 700 nm": 23, "700 to 1350 nm": 4.4}, "mean_interband_ε2_from_800_to_2500_nm": 27}, "structure": {"cell": {"a": 3.964, "c": 14.067}, "sites": [["Pt", "2a", 0, 0, 0], ["Pt", "4e", 0, 0, 0.2504], ["Cu", "2b", 0, 0, 0.5], ["Zn", "8g", 0, 0.5, 0.1241]], "relaxed_in": "r²SCAN", "starting_structure": "a calculated one from the Alexandria database"}, "ground_state": {"method": "r²SCAN", "program": "dft", "energy_above_hull_meV_per_atom": 6, "magnetic_order": "none"}, "notes_on_the_results": {"notes": ["The free electrons' plasma energy is 7.02 eV (6.5 across c and 7.9 along c). The plasmon is given for light polarised along c, where the crystal conducts best. That polarisation's ε₁ first rises through zero at 7.84 eV, but with an ε₂ of 3.9 that is too damped to count as a plasmon. With such a loss a zero counts only if its width is under a fifth of its energy, and this one's width is 4.80 eV. The lowest zero that is sharp, or has little loss, is the plasmon at 15.34 eV.", "For light polarised along c, the ε₂ of the transitions between bands is already over 1 at 0.3 eV, the lowest energy that is looked at, so no onset is given. A clear window, in which it stays under 1 just above the plasmon, is looked for only where the plasmon lies under 5 eV.", "At 633 nm, by axis, ε is −5.6 + 13i across c and −16 + 9.5i along c. Depending on the polarisation, it reflects 57% across c and 79% along c, a contrast of 22 points.", "The absorption of a small sphere of it in water has no strong, clear peak between 0.5 and 5 eV, but rises to 58 μm² per μm³ by 5 eV. The sphere's plasmon needs ε₁ near −3.5 and a small ε₂.", "From 3.39 eV to 5.31 eV, ε₁ is negative for one polarisation and positive for another, and that is the widest of several such stretches. But to count as hyperbolic it has to be larger in size than ε₂ in both, and no such range is 0.05 eV wide. Within that stretch it comes nearest at 4.64 eV, where ε is 1.1 + 7.8i across c and −1.4 + 6.7i along c."]}, "run_times": {"this_property": ["r²SCAN single point with independent-particle optics (8 atoms, 512 k-points, 112 bands, k·p interpolation between the k-points): 78 s on 4 vCPUs (AMD EPYC)."]}}